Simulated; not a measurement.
{"formula": "Ba2YTaO6", "space_group": "Fm-3m", "property": "surface energy and band edges", "of": {"face": "(1 1 0)", "termination": "2 O, with Ba2YTaO2 at 1.41 Å beneath it as cut"}, "method": {"name": "r²SCAN on a slab, with HSE06 for the band edges that are marked so", "program": "dft", "known_error": "In our tests on ten faces, ionisation energies were on average 0.4 eV off in HSE06 and 0.8 in r²SCAN, and up to 1.1 and 1.7 too low (MgO), and seven faces' affinities 0.3 and 0.4 eV off on average, and up to 0.9 and 1.2; the surface energy is untested."}, "notes": ["The band edges are the crystal's own, and leave out the face's states in the gap.", "The cut parts a slightly buckled plane of atoms, and a face that ends in the whole plane can have very different values.", "The cut breaks 23.7 Ba–O (2.99 Å) and 7.9 Y–O (2.24 Å) bonds per nm², for the two new faces together.", "The slab is bare and stoichiometric. A learned potential (PET-OMat) chose its cut and starting positions, from which r²SCAN relaxed it, with its middle held. A reconstruction may have been missed.", "The values leave out spin–orbit coupling.", "The remaining notes are on the crystal's structure and ground state.", "In a wide-gap oxide of Ti, V, Nb, Ta, Mo or W, the gap in r²SCAN is typically 0 to 15% below the measured edge of absorption, by our tests."], "caution": "Some of these results are doubtful; see the notes after them.", "structure": {"cell": {"a": 8.458}, "sites": [["Ba", "8c", 0.25, 0.25, 0.25], ["Y", "4a", 0, 0, 0], ["Ta", "4b", 0.5, 0.5, 0.5], ["O", "24e", 0.2643, 0, 0]], "relaxed_in": "r²SCAN", "starting_structure": "a calculated one from the Materials Project", "slab": {"atoms": 60, "thickness_A": 17.9, "surface_cell": {"a": 5.98, "b": 8.46, "gamma": 90.0}}}, "values": {"surface_energy_J_per_m2": 1.48, "ionisation_energy_eV": 5.91, "electron_affinity_eV": 1.9, "ionisation_energy_hse06_eV": 6.59, "electron_affinity_hse06_eV": 1.61, "gap_at_face_eV": 2.86, "filled_surface_states_above_valence_top_eV": 0.44, "empty_surface_states_below_conduction_bottom_eV": 0.7, "tensile_surface_stress_averaged_over_directions_N_per_m": 0.0, "outer_atoms_move_out_from_slab_middle_A": {"O": -0.18}}, "ground_state": {"method": "r²SCAN", "program": "dft", "energy_above_hull_meV_per_atom": 0, "magnetic_order": "none"}, "notes_on_the_results": {"notes": ["The surface stress isn't converged with thickness: a thinner slab gives -0.3 N/m."]}, "run_times": {"this_property": ["The learned potential PET-OMat, first guess at the structure, which DFT may not use (10 atoms): 12 s on 4 vCPUs (AMD EPYC).", "The learned potential PET-OMat, screening and relaxations of candidate slabs, 3 runs (at most 128 atoms): from 89 s (1 face) to 5.5 min (7 faces) on 16 vCPUs (AMD EPYC), summing to 8.9 min.", "r²SCAN single point, 6 runs (cell with vacuum): from 16 s (60 atoms, 6 k-points) to 62 s (100 atoms, 8 k-points) on 16 vCPUs (AMD EPYC), summing to 2.8 min.", "r²SCAN single point, 7 runs: from 9 s (10 atoms, 96 k-points) to 93 s (40 atoms, 12 k-points, cell with vacuum) on 4 vCPUs (AMD EPYC), summing to 4.7 min.", "r²SCAN relaxation in a fixed cell, 6 runs (cell with vacuum): from 15 s (30 atoms, 9 k-points, 5 steps) to 85 s (100 atoms, 6 k-points, 10 steps) on 16 vCPUs (AMD EPYC), summing to 4.1 min.", "r²SCAN single point with band energies, 3 runs (cell with vacuum): from 33 s (50 atoms, 16 k-points, bands at 17 k-points) to 1.7 min (100 atoms, 8 k-points, bands at 18 k-points) on 16 vCPUs (AMD EPYC), summing to 3.3 min.", "r²SCAN single point with band energies (10 atoms, 4×4×4 k-mesh, bands at 1 k-point): 6 s on 4 vCPUs (AMD EPYC).", "HSE06 single point (10 atoms, 4×4×4 k-mesh): 9 s on 16 vCPUs (AMD EPYC).", "HSE06 single point, 3 runs (cell with vacuum): from 2.5 min (30 atoms, 9 k-points) to 29 min (60 atoms, 6 k-points) on 16 vCPUs (AMD EPYC), summing to 39 min.", "Together these used 16 vCPU-hours.", "These runs were for 3 cuts of its faces together."]}}